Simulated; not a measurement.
{"step": "TiCpCl3* → TiCpCl2* + Cl*", "covered_by": "CH3*, 10 in the cell, or 7.3 a nm²", "abbreviations": {"Cp": "cyclopentadienyl, C5H5"}, "face": "C54-TiSi₂(111)", "about": "Part of a network of reactions for the thermal atomic layer deposition of TiSi2 on itself. The slab was cut from the crystal at rev-vdW-DF2's lattice (a = 4.805, b = 8.267, c = 8.541 Å), and is 6.9 Å thick, with its lowest 42% of atoms held and Si outermost. In rev-vdW-DF2 it had the lowest surface energy of 26 endings of 9 low-index faces that aren't polar, each in its smallest cell, at chemical potentials midway between those of the film's equilibria with its two neighbouring solids. In rev-vdW-DF2's tests of this slab with Cl, CO and an adatom, a finer k-mesh than the energies' moved an energy of adsorption by up to 0.01 eV (1.1%), a wider cell (where the site was the same) by 0.006 eV (0.5%), and more held layers by 0.04 eV (3.5%), where the percentages are of those energies' mean size. The film is taken to be this form of the crystal, though it may grow in another, or be amorphous.", "method": "Plane-wave PAW DFT in our DFT code. rev-vdW-DF2 made the structures and vibrations, from starts that learned potentials proposed, and r²SCAN+rVV10, optB88-vdW and RPBE are single points on those structures. optB88-vdW is close kin to rev-vdW-DF2, so their agreement shows little. RPBE has no dispersion, so it binds large fragments too weakly, to the slab and to each other. A star marks what is adsorbed. Energies are electronic, with no zero-point energy unless they say so. PET-MAD ran with D3 dispersion. The slab is Ti24Si48, with its lowest 30 atoms held, in a cell of 1.36 nm² by 27.5 Å, with a dipole correction. Its k-mesh is 2×2 shifted for structures and 3×3 for energies, which are extrapolated from a Gaussian smearing of 0.2 eV. Each energy had a search for lower electronic states. rev-vdW-DF2's also tested for a magnet, and the other methods have spin only where it found one. In a bond or a structure the slab's atoms are marked (s) and the layer's (l), and z is from the slab's highest atom under the layer alone. Atoms count as bonded within 1.22 times the sum of their covalent radii plus 0.1 Å, and hollows of different stacking aren't told apart. Wavenumbers are with the slab held still, so by the reduced mass the stretch of a bond to one of its atoms is too low, by up to about half where that atom is much the lighter. The layer is held still too, so the stretch of a heavy atom's bond to one of its light atoms can be several times too low. The layer's copies are spectators, and whatever the equation names is added to them. Every structure has that same count, which stay whole on the slab but are arranged anew, and its energy is taken against the layer alone, as its own search arranged it, which needn't be the lowest way. What is added can squeeze the spectators into the rest of a small cell, which can cost more than on a wide face at this coverage. Only a metal atom that is added, bare or in a complex, may bond to spectators, and not if one of its ligands is their like. Any other bond to one counts as another species, and so as another step. Whether such a layer would form, or last at a process's temperature, isn't tested here. Each reactant and product is at its lowest found, in a cell of its own with the whole layer. But TiCpCl3* was sought by landing the free molecule, so a lower form may lie behind a barrier. A path may pass through such a form, and the values still count from the given one.", "the_layer_alone_in_rev-vdW-DF2": {"copies_by_their_bonds": {"C to 1 Si": 7, "C to 1 Si and 1 Ti; H to 1 Ti": 3}, "it_rebuilds_the_face": "It moves atoms of the slab by up to about 1.5 Å."}, "search": "The learned potential PET-MAD began 18 scans and 40 guesses with the bonds half made, tried tops in 128 further arrangements of the spectators, and refined the lowest. DFT tried 2 of its lowest paths, and a lower one may exist. Moves between sites, of the spectators too, are taken to be faster than the step.", "known_errors": ["Against 15 barriers of small molecules on Ru, Rh, Ir and NiAl, derived from measurements (three are those of functionals that match molecular beams, one of them RPBE), the mean absolute error was 0.41 eV (46% of the mean size) in rev-vdW-DF2, 0.50 (55%) in r²SCAN+rVV10, 0.35 (39%) in optB88-vdW and 0.16 (18%) in RPBE. On average rev-vdW-DF2 put the 7 from the gas 0.56 eV (77%) too low, the 5 splittings on the surface 0.29 eV (31%) too low and the 3 recombinations 0.28 eV (22%) too high. In rev-vdW-DF2, 29 differences between them of over 0.2 eV (0.87 on average) were 58% off, and 86% had the right sign. So rev-vdW-DF2 missed our pass mark (0.2 eV and 25%, with differences under 50% off and 85% right in sign). RPBE met it. Trends between faces are barely tested. No measured case had a halogen, a precursor or a large ligand, or was on Mo or a silicide.", "In all 26 whole reactions that were checked against tabulated enthalpies (of metal halides, carbonyls and RuO₄), all four methods put the way from the gaseous precursor to the film too far uphill, by a mean 1.6 to 1.9 eV a molecule (47% to 57% of the mean size). Their spread doesn't show this error, and how it's shared among the steps is unknown.", "That check is of clean faces. Among spectators only two values were checked, water's binding among O on Ru and CO's barrier to burning among O on Rh (with 0.44 of a layer, against the measured 0.5), and the mean absolute error was 0.18 eV (20% of the mean size) in rev-vdW-DF2, 0.33 (37%) in r²SCAN+rVV10, 0.18 (21%) in optB88-vdW and 0.27 (30%) in RPBE. These are too few for a pass.", "A lower arrangement may exist. A fragment that is no step's reactant has seldom had such a start.", "Of 161 random states and tops on covered faces, a search twice as long from another seed found one lower by over 0.1 eV for 29 (18%), by 1.12 eV at most, and only a higher one for 25. It found one for 1 of the 2 that had none.", "In 14 random cases with no spin in the narrower cells, VASP's r²SCAN+rVV10 gave the saddles' heights over their two ends within 0.008 eV of this program's on average (1.0% of their mean size), and 0.04 eV at worst."], "outcome": "The top is a saddle that was converged on DFT's forces, with a negative curvature along its mode. DFT relaxations from its two sides gave the structures before and after it. Those could stop at 0.05 eV/Å, so either may be a shelf and no true minimum.", "top_above_the_reactants_eV": {"covered": {"r²SCAN+rVV10": 1.04, "optB88-vdW": 1.21, "RPBE": 2.1}}, "top_above_the_free_molecule_eV": {"covered": {"r²SCAN+rVV10": 0.4, "optB88-vdW": 0.38, "RPBE": 2.39, "signs": "agree"}}, "rates": {"about": "By transition-state theory, at kT/h over the highest in free energy of the top and the two sides, with no tunnelling, diffusion or count of equivalent paths. Where two fragments meet, a constant is per site, and is to be multiplied by both coverages. The adsorbate's atoms vibrate harmonically on a rigid slab, with imaginary modes and those under 50 cm⁻¹ raised to that, which understates the entropy of what is loosely bound. They leave out the layer's own vibrations and the entropy of its arrangements. The products apart have no energy here, so no rise to them is counted.", "°C": [200, 300, 400], "forward": {"rev-vdW-DF2_zero_point_change_to_the_top_eV": -0.02, "rev-vdW-DF2_prefactor_over_the_top_at_300_°C_per_s": "1.4e+12", "log10_rate_constant_per_s": {"rev-vdW-DF2": [-0.1, 2.0, 3.6], "r²SCAN+rVV10": [1.3, 3.2, 4.5], "optB88-vdW": [-0.5, 1.7, 3.3], "RPBE": [-10.0, -6.1, -3.4], "range": [11.3, 9.3, 7.9], "range_without_RPBE": [1.8, 1.5, 1.2]}}, "from_the_gas": {"about": "Of an ideal gas that is trapped at every collision, and then either leaves or takes this step, on 15 sites a nm². It assumes a free way to where the path begins, which may be a ready hole in the layer, so the real chance may be orders of magnitude lower.", "collisions_per_site_and_s_at_10_Pa": [5500.0, 5000.0, 4600.0], "log10_chance_per_collision_if_the_way_in_is_free": {"rev-vdW-DF2": [-11.1, -9.9, -9.1], "r²SCAN+rVV10": [-9.6, -8.7, -8.0], "optB88-vdW": [-9.3, -8.4, -7.8], "RPBE": [-30.8, -26.1, -22.9], "range": [21.5, 17.7, 15.1], "range_without_RPBE": [1.8, 1.5, 1.3]}}}, "in_rev-vdW-DF2": {"apart": {"TiCpCl3*": "no bond to the slab"}, "along_the_path": {"before": {"eV_against_the_top_on_the_structures_mesh": -0.38, "parting_Ti1–Cl12_Å": 2.37, "bonded": "Cl to 1 Ti"}, "top": {"eV_against_the_top_on_the_structures_mesh": 0.0, "parting_Ti1–Cl12_Å": 3.35, "bonded": "Cl to 1 Ti"}, "after": {"eV_against_the_top_on_the_structures_mesh": -0.1, "parting_Ti1–Cl12_Å": 4.31, "bonded": "Cl to 2 Ti"}}, "at_the_top": {"bonds_to_the_slab_Å": {"Cl12–Ti(s)": [2.43]}, "own_bonds_Å": {"Ti1–C2": 2.35, "Ti1–C4": 2.29, "C2–C4": 1.42, "Ti1–C6": 2.32, "C4–C6": 1.43, "Ti1–C8": 2.38, "C6–C8": 1.42, "Ti1–C10": 2.4, "C2–C10": 1.42, "C8–C10": 1.42, "Ti1–Cl13": 2.25, "Ti1–Cl14": 2.26}, "bader_charge_e": -0.7, "bader_charges_e": {"Ti1": 1.63, "C2": -0.13, "C4": -0.16, "C6": -0.14, "C8": -0.14, "C10": -0.14, "Cl12": -0.69, "Cl13": -0.6, "Cl14": -0.62}, "work_function_eV": {"the_layer_alone": 3.86, "with_it": 3.97}, "moment_of_the_cell_μB": 0.98, "wavenumbers_cm-1": "50i 21 37 47 67 77 78 84 115 121 126 146 248 276 283 324 402 419 593 594 784 787 802 830 831 881 892 1003 1010 1054 1059 1122 1250 1352 1360 1423 1425 3114 3132 3138 3148 3160", "to_the_nearest_spectators_Å": ["Cl12–H(l) 2.33", "Cl12–H(l) 2.42", "Cl12–H(l) 2.67"]}}, "notes": ["The two faces' tops are bound in unlike ways, so their difference includes a change of path.", "In RPBE the reactant lies above the free molecule at this structure, so barriers and rates from that state mean little there."], "notes_on_the_results": {"doubts": ["TiCpCl3*, with the layer, moves an atom of the slab by about 1.93 Å, so it doesn't simply lie on the face as that was cut.", "The top, with the layer, moves an atom of the slab by about 1.86 Å, so it doesn't simply lie on the face as that was cut."]}, "run_times": ["a search for a fragment's layers with the learned potential PET-MAD (168 atoms): 6,295 s on 16 vCPUs (AMD EPYC).", "anneals by molecular dynamics, and relaxations with a learned potential, and not DFT (112 atoms): 101 s on one shared H100.", "relaxations with a learned potential, and not DFT (112 atoms): 1 s on one shared H100.", "rev-vdW-DF2 relaxation of a slab in our DFT code, 5 runs (112 atoms): 136 to 232 s each on 16 vCPUs (AMD EPYC, Intel Xeon).", "rev-vdW-DF2 single point on a slab in our DFT code, with a search for lower electronic states, 3 runs (112 atoms): 39 to 369 s each on 16 vCPUs (AMD EPYC).", "a search for a fragment's poses with the learned potential PET-MAD (86 atoms): 881 s on 16 vCPUs (AMD EPYC).", "a search for a step's saddles with the learned potential PET-MAD, 2 runs (86 to 126 atoms): 1,390 to 2,904 s each on 16 vCPUs (AMD EPYC).", "a search for a fragment's poses among spectators with the learned potential PET-MAD (126 atoms): 1,154 s on 16 vCPUs (Intel Xeon).", "rev-vdW-DF2 search for a saddle and its ends in our DFT code, with the learned potential PET-MAD choosing the steps (126 atoms): 1,377 s on 16 vCPUs (AMD EPYC).", "r²SCAN+rVV10 single point on a slab in our DFT code, with a search for lower electronic states (112 atoms): 249 s on 16 vCPUs (AMD EPYC).", "optB88-vdW single point on a slab in our DFT code, with a search for lower electronic states (112 atoms): 47 s on 16 vCPUs (AMD EPYC).", "RPBE single point on a slab in our DFT code, with a search for lower electronic states (112 atoms): 35 s on 16 vCPUs (AMD EPYC).", "rev-vdW-DF2 single point on a slab in our DFT code, with a search for lower electronic states (126 atoms): 138 s on 32 vCPUs (AMD EPYC).", "r²SCAN+rVV10 single point on a slab in our DFT code, with a search for lower electronic states (126 atoms): 618 s on 32 vCPUs (Intel Xeon).", "optB88-vdW single point on a slab in our DFT code, with a search for lower electronic states (126 atoms): 177 s on 32 vCPUs (AMD EPYC).", "RPBE single point on a slab in our DFT code, with a search for lower electronic states (126 atoms): 200 s on 32 vCPUs (Intel Xeon).", "rev-vdW-DF2 force constants of an adsorbate by finite differences in our DFT code, 3 runs (126 atoms): 607 to 3,074 s each on 16 vCPUs (AMD EPYC, Intel Xeon)."]}